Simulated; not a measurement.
{"step": "SiHI* → SiI* + H*", "face": "Mo(321)", "about": "Part of a network of reactions for the thermal atomic layer deposition of Mo on itself. The slab was cut from the crystal at rev-vdW-DF2's lattice (a = 3.149 Å), and is 8.2 Å thick, with its lowest 45% of atoms held. It has narrow (110) terraces, between close-packed steps. In rev-vdW-DF2's tests of this slab with Cl, CO and an adatom, a finer k-mesh than the energies' moved an energy of adsorption by up to 0.02 eV (0.9%), a wider cell (where the site was the same) by 0.010 eV (0.5%), and more held layers by 0.007 eV (0.4%), where the percentages are of those energies' mean size.", "method": "Plane-wave PAW DFT in our DFT code. rev-vdW-DF2 made the structures and vibrations, from starts that learned potentials proposed, and r²SCAN+rVV10, optB88-vdW and RPBE are single points on those structures. optB88-vdW is close kin to rev-vdW-DF2, so their agreement shows little, and RPBE has no dispersion, so it binds large fragments too weakly. A star marks what is adsorbed. Each fragment is alone in its cell on a clean face, where a film that grows is crowded and rough. Energies are electronic, with no zero-point energy unless they say so. The slab is Mo66, with its lowest 30 atoms held, in a cell of 1.11 nm² by 25 Å, with a dipole correction. Its k-mesh is 2×2 shifted for structures and 3×3 for energies, which are extrapolated from a Gaussian smearing of 0.2 eV. Each energy had a search for lower electronic states. rev-vdW-DF2's also tested for a magnet, and the other methods have spin only where it found one. Wavenumbers are with the slab held still, so by the reduced mass the stretch of a bond to one of its atoms is too low, by up to about half where that atom is much the lighter. Reactants and products are each at their lowest found, and apart, from runs that aren't among those timed here. Atoms count as bonded within 1.22 times the sum of their covalent radii plus 0.1 Å, and hollows of different stacking aren't told apart.", "search": "The learned potential PET-MAD began 18 scans and 40 guesses with the bonds half made, and refined the lowest, which it also tried at 24 other places. Another learned potential climbed from 32 copies of the lowest tops. DFT tried 2 of the lowest paths, and a lower one may exist. Moves between sites and conformers are taken to be faster than the step. One calculator jumped between all these structures, which is the likely cause of any warning on its trajectory's energy.", "known_errors": ["Against 15 barriers of small molecules on Ru, Rh, Ir and NiAl, derived from measurements (three are those of functionals that match molecular beams, one of them RPBE), the mean absolute error was 0.41 eV (46% of the mean size) in rev-vdW-DF2, 0.50 (55%) in r²SCAN+rVV10, 0.35 (39%) in optB88-vdW and 0.16 (18%) in RPBE. On average rev-vdW-DF2 put the 7 from the gas 0.56 eV (77%) too low, the 5 splittings on the surface 0.29 eV (31%) too low and the 3 recombinations 0.28 eV (22%) too high. In rev-vdW-DF2, 29 differences between them of over 0.2 eV (0.87 on average) were 58% off, and 86% had the right sign. So rev-vdW-DF2 missed our pass mark (0.2 eV and 25%, with differences under 50% off and 85% right in sign). RPBE met it. Trends between faces are barely tested. No measured case had a halogen, a precursor or a large ligand, or was on Mo or a silicide.", "A random 162 steps were searched again on PET-MAD alone, about three times as hard and from another seed. In rev-vdW-DF2 its top was over 0.1 eV lower (about 14% of a typical barrier) in 24, and that much higher in 11. Only 10 of the lower ones were converged saddles that lead to the products, and those were at most 0.5 eV lower.", "As a test of the program alone, VASP made r²SCAN+rVV10 single points on the same structures for 1099 steps of smaller fragments without spin. Its barriers differed from our DFT code's by a mean 0.004 eV (0.6% of their mean size), and by at most 0.03."], "outcome": "The top is a saddle that was converged on DFT's forces, with a negative curvature along its mode. DFT relaxations from its two sides gave the structures before and after it. Those could stop at 0.05 eV/Å, so either may be a shelf and no true minimum.", "top_above_the_reactants_eV": {"rev-vdW-DF2": 0.02, "r²SCAN+rVV10": 0.03, "optB88-vdW": 0.04, "RPBE": 0.05, "range": "0.03 eV, of values near zero (0.02 eV without RPBE)"}, "reaction_energy_eV": {"rev-vdW-DF2": -0.46, "r²SCAN+rVV10": -0.5, "optB88-vdW": -0.47, "RPBE": -0.46, "range": "0.04 eV, 8% of their mean size (0.04 eV without RPBE)", "signs": "agree"}, "rates": {"about": "By transition-state theory, at kT/h over the highest in free energy of the top and the two sides, with no tunnelling, diffusion or count of equivalent paths. Where two fragments meet, a constant is per site, and is to be multiplied by both coverages. The adsorbate's atoms vibrate harmonically on a rigid slab, with imaginary modes and those under 50 cm⁻¹ raised to that, which understates the entropy of what is loosely bound.", "°C": [200, 300, 400], "forward": {"rev-vdW-DF2_zero_point_change_to_the_top_eV": -0.06, "rev-vdW-DF2_prefactor_over_the_top_at_300_°C_per_s": "7.7e+12", "log10_rate_constant_per_s": {"rev-vdW-DF2": [13.0, 13.1, 13.1], "r²SCAN+rVV10": [13.0, 13.1, 13.1], "optB88-vdW": [13.0, 13.0, 13.0], "RPBE": [12.9, 12.9, 13.0], "range": [0.1, 0.2, 0.1], "range_without_RPBE": [0.0, 0.1, 0.1]}}, "backward": {"rev-vdW-DF2_zero_point_change_to_the_top_eV": -0.06, "rev-vdW-DF2_prefactor_over_the_top_at_300_°C_per_s": "1.0e+13", "log10_rate_constant_per_s": {"rev-vdW-DF2": [8.3, 9.2, 9.9], "r²SCAN+rVV10": [7.8, 8.8, 9.6], "optB88-vdW": [8.0, 9.0, 9.6], "RPBE": [8.1, 9.0, 9.6], "range": [0.5, 0.4, 0.3], "range_without_RPBE": [0.5, 0.4, 0.3]}}}, "in_rev-vdW-DF2": {"apart": {"SiHI*": "Si to 4 Mo; H to 1 Mo", "H*": "H to 2 Mo", "SiI*": "Si to 4 Mo"}, "along_the_path": {"before": {"eV_against_the_top_on_the_structures_mesh": -0.03, "parting_Si1–H2_Å": 1.69, "bonded": "Si to 4 Mo; H to 1 Mo"}, "top": {"eV_against_the_top_on_the_structures_mesh": 0.0, "parting_Si1–H2_Å": 1.86, "bonded": "Si to 4 Mo; H to 1 Mo"}, "after": {"eV_against_the_top_on_the_structures_mesh": -0.44, "parting_Si1–H2_Å": 3.33, "bonded": "Si to 4 Mo; H to 3 Mo"}}, "at_the_top": {"bonds_to_the_slab_Å": {"Si1–Mo(s)": [2.47, 2.49, 2.73, 2.97], "H2–Mo(s)": [1.85]}, "own_bonds_Å": {"Si1–H2": 1.86, "Si1–I3": 2.49}, "bader_charge_e": -0.59, "bader_charges_e": {"Si1": 0.29, "H2": -0.42, "I3": -0.47}, "work_function_eV": {"clean": 4.45, "with_it": 4.8}, "d_band_centre_of_the_bonded_atoms_when_clean_eV": -0.18, "largest_move_of_a_slab_atom_Å": 0.11, "wavenumbers_cm-1": "247i 19 32 106 140 199 375 448 1471", "structure_Å": "Si1 0.00 0.00 1.43; H2 -1.61 0.82 0.96; I3 -0.78 -0.55 3.72; Mo(s) 0.79 -1.62 -0.63; Mo(s) -1.20 0.24 -0.75; Mo(s) -0.19 2.62 0.05; Mo(s) 1.86 0.75 -0.01"}}, "run_times": ["a search for a fragment's poses with the learned potential PET-MAD (69 atoms): 114 s on 16 vCPUs (Intel Xeon).", "a search for a step's saddles with the learned potential PET-MAD (69 atoms): 575 s on 16 vCPUs (Intel Xeon).", "rev-vdW-DF2 search for a saddle and its ends in our DFT code, with the learned potential PET-MAD choosing the steps (69 atoms): 873 s on 16 vCPUs (AMD EPYC).", "rev-vdW-DF2 relaxation of a slab in our DFT code (66 atoms): 29 s on 16 vCPUs (AMD EPYC).", "rev-vdW-DF2 single point on a slab in our DFT code, with a search for lower electronic states, 3 runs (66 to 69 atoms): 16 to 300 s each on 16 vCPUs (AMD EPYC).", "r²SCAN+rVV10 single point on a slab in our DFT code, with a search for lower electronic states, 2 runs (66 to 69 atoms): 117 to 216 s each on 16 vCPUs (AMD EPYC, Intel Xeon).", "optB88-vdW single point on a slab in our DFT code, with a search for lower electronic states, 2 runs (66 to 69 atoms): 36 to 143 s each on 16 vCPUs (AMD EPYC, Intel Xeon).", "RPBE single point on a slab in our DFT code, with a search for lower electronic states, 2 runs (66 to 69 atoms): 34 to 54 s each on 16 vCPUs (AMD EPYC, Intel Xeon).", "searches for saddles and their ends with a learned potential, and not DFT (69 atoms): 21 s on one shared H100.", "rev-vdW-DF2 force constants of an adsorbate by finite differences in our DFT code (69 atoms): 565 s on 16 vCPUs (Intel Xeon)."]}